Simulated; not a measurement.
{"formula": "VRuSb", "space_group": "F-43m", "property": "point defect", "of": {"defect": "Sn on Sb's site"}, "method": {"name": "r²SCAN supercell at one k-point, searched from several starting structures in PBEsol, corrected for its size, and set against HSE06's band edges", "program": "VASP 6.6.1, with our DFT code for the band edges and the permittivity, and pydefect 0.10.1 for the correction", "known_error": "Twenty-four acceptors' levels were 0.26 eV from measured ones on average, and mostly too deep; formation energies were 0.5 eV off for Schottky and Frenkel pairs, nearly all in halides, and a like calculation of neutral oxygen vacancies was 0.8 eV off."}, "notes": ["Charges from +1 to −1 were calculated, in a supercell of 48 atoms whose images lie 10.4 Å apart. There, at one mean-value k-point, away from Γ, VASP relaxed eight defect structures with PBEsol, and then, with r²SCAN, the best at each charge that the defect held. A relaxation stops, often at its first step in the second functional, once it is predicted to gain under 4 meV more in the first or 8 meV in the second, and that gain is counted. One that runs out of steps may have up to 50 meV left. The size correction (after Kumagai and Oba) uses a static permittivity of 49.", "This method can miss carriers that trap themselves on low-spin Co in its oxides, so it may miss one on Ru here, and a shallow level may in truth be deep.", "Only the nearest neighbours are listed, so longer bonds may be left out."], "caution": "The crystal's structure or ground state is in some doubt; see the notes after the results.", "structure": {"cell": {"a": 6.007}, "sites": [["V", "4a", 0, 0, 0], ["Ru", "4c", 0.25, 0.25, 0.25], ["Sb", "4b", 0.5, 0.5, 0.5]], "relaxed_in": "r²SCAN", "starting_structure": "a calculated one from the Materials Project"}, "values": {"host_band_gap_eV": 1.16, "stable_charges": [0, -1], "transition_levels": [{"charges": "0/-1", "above_valence_band_eV": 0.01, "below_conduction_band_eV": 1.16, "kind": "shallow acceptor"}], "formation_energy_with_fermi_level_at_valence_band_top_eV": {"0": 1.08, "-1": 1.09}, "formation_energy_with_fermi_level_in_mid_gap_eV": 0.5, "growth_for_these_energies": {"favours_the_defect": "most", "chemical_potentials_from_elements_at_0_K_eV": {"Sn": -0.13, "Sb": -0.3}, "in_equilibrium_with": ["the phases into which the crystal would decompose, in its place", "solid RuSb₂ from the Materials Project", "solid V₂Ru from OQMD", "solid Ru₃Sn₇ from the Materials Project", "solid V₅Ru₃ from Alexandria"]}}, "ground_state": {"method": "r²SCAN", "program": "our DFT code", "energy_above_hull_meV_per_atom": 14, "magnetic_order": "none"}, "notes_on_the_results": {"notes": ["Aligned by the mean electrostatic potential, HSE06's valence-band top lies 0.28 eV below r²SCAN's, and its conduction-band bottom 0.45 eV above r²SCAN's, whose gap is 0.44 eV with the supercell's settings. These values leave out spin–orbit coupling, which narrows the ground state's gap by 0.03 eV. Unless it is said below, a deep level stays put while those edges move, so its depth changes by that edge's shift.", "The level (0/−1) is shallow: no deeper state of its hole was found by a search that began in PBEsol, and a hydrogen-like model with a calculated band mass of 0.89 free-electron masses binds it by under 0.01 eV.", "At a charge of −1, it has 4 Ru at 2.63 Å and 6 V at 3.00 Å, where Sb had 4 Ru at 2.60 Å and 6 V at 3.00 Å.", "These energies put the crystal 14 meV per atom above its competing phases of other formulas, which is within the functional's error, so it is taken as level with them, which narrows the chemical potentials' range or fixes them.", "With the Fermi level less than 0.08 eV below the conduction-band bottom its energy is below zero, so it would form until it had pushed the Fermi level back.", "The remaining notes are on the crystal's structure and ground state.", "In r²SCAN, a gap as narrow as this crystal's is often half the real one, or less."]}, "run_times": {"this_property": ["Our DFT code, r²SCAN single point (3 atoms, 6×6×6 k-mesh): 3 s on 4 vCPUs (AMD EPYC).", "Our DFT code, HSE06 single point with band energies (3 atoms, 7×7×7 k-mesh, bands at 7 k-points): 32 s on 16 vCPUs (AMD EPYC).", "Our DFT code, r²SCAN single point with band energies (3 atoms, 7×7×7 k-mesh, bands at 4 k-points): 3 s on 4 vCPUs (AMD EPYC).", "Our DFT code, r²SCAN DFPT Γ-point phonons, permittivity and Born charges with their ground state (3 atoms, 432 k-points, further k-points of its own for the field's response): 19 s on 4 vCPUs (AMD EPYC).", "pydefect, finite-size charge corrections, 7 runs: 1 to 2 s each on 4 vCPUs (AMD EPYC), summing to 13 s.", "Its runs, timed or not, include those on the perfect crystal, and any on an element, but not those behind its hull of competing phases."]}}